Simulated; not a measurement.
{"formula": "Ba2HfO2S2", "space_group": "I4/mmm", "property": "band gap", "method": {"name": "HSE06, without phonons or spin–orbit coupling, but for the values that name the coupling", "program": "dft", "known_error": "In our tests on 150 semiconductors to which it gave 1 to 4 eV, HSE06 missed the measured gap by 0.3 eV on average, and was up to about 1 eV too narrow in ionic ones."}, "notes": ["HSE06's band edges were sought on its k-mesh, at points where the ground state's bands lie at or near their edges, and where its own levels pointed to a narrower gap. So a place that symmetry doesn't fix is usually taken from those bands, and is only rough.", "The change that spin–orbit coupling makes to the gap is from HSE06 made self-consistent with it.", "In our tests on 16 gaps under 4 eV, HSE06 with the coupling was 0.2 eV narrower than measured on average, and it can be 1 eV narrower in an ionic crystal.", "Coordinates of k are in the reciprocal axes of the conventional cell."], "structure": {"cell": {"a": 4.314, "c": 15.804}, "sites": [["Ba", "4e", 0, 0, 0.3682], ["Hf", "2a", 0, 0, 0], ["O", "4c", 0, 0.5, 0], ["S", "4e", 0, 0, 0.1627]], "relaxed_in": "r²SCAN", "starting_structure": "a calculated one from the Alexandria database"}, "values": {"band_gap_eV": 3.63, "gap_type": "indirect", "valence_top_at": "Γ", "conduction_bottom_at": "near k = (0.07, 0.07, 0)", "least_direct_gap_eV": 3.66, "least_direct_gap_at": "near k = (0.04, 0.04, 0)", "band_gap_with_spin_orbit_eV": 3.53, "gap_type_with_spin_orbit": "direct, or nearly so", "least_direct_gap_with_spin_orbit_eV": 3.53}, "ground_state": {"method": "r²SCAN", "program": "dft", "energy_above_hull_meV_per_atom": 87, "band_gap_eV": 2.96, "band_gap_with_spin_orbit_eV": 2.85, "magnetic_order": "none"}, "notes_on_the_results": {"notes": ["At their nearest, the two edges' k-points lie 0.14 Å⁻¹ apart."]}, "run_times": {"this_property": ["HSE06 single point with band energies, 2 runs (7 atoms): 7 s (32 k-points, bands at 2 k-points) and 12 s (64 k-points, bands at 3 k-points) on 16 vCPUs (AMD EPYC).", "HSE06+SOC single point with band energies (7 atoms, 32 k-points, bands at 2 k-points): 39 s on 16 vCPUs (AMD EPYC).", "Together these used 15 vCPU-minutes."]}}